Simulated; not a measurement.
{"formula": "C44H32", "space_group": "P-1", "property": "Bader charges", "method": {"name": "r²SCAN+rVV10, with Bader's analysis of the density", "program": "our DFT code", "known_error": "In our tests on over 100 crystals, our DFT code's and VASP's mean charges of an element differed by 0.01 e in the median, and by about 0.3 e at most, in perchlorates, where our DFT code's match a calculation with all the electrons."}, "notes": ["Sites are numbered by element in the order of the structure's list, and are given only where an element's atoms differ by 0.05 e or more.", "A Bader charge is not an oxidation state: in a salt it's usually smaller, and in an alloy it also counts how the atoms share the space.", "Our own script averages the atoms' charges, and gives any maximum of the density on a bond between two like atoms of a non-metal or metalloid to those atoms."], "caution": "The crystal's structure or ground state is in some doubt; see the notes after the results.", "structure": {"cell": {"a": 8.794, "b": 10.13, "c": 10.087, "alpha": 113.97, "beta": 111.09, "gamma": 100.8}, "sites": [["C", "2i", 0.0186, 0.2888, 0.2267], ["C", "2i", 0.0523, 0.8336, 0.7835], ["C", "2i", 0.0908, 0.429, 0.2464], ["C", "2i", 0.1118, 0.1063, 0.894], ["C", "2i", 0.1254, 0.9734, 0.79], ["C", "2i", 0.149, 0.2434, 0.887], ["C", "2i", 0.1612, 0.5624, 0.2789], ["C", "2i", 0.1908, 0.9768, 0.6779], ["C", "2i", 0.1951, 0.2461, 0.7721], ["C", "2i", 0.2164, 0.1155, 0.6661], ["C", "2i", 0.2241, 0.8522, 0.5787], ["C", "2i", 0.2335, 0.7148, 0.3104], ["C", "2i", 0.2449, 0.8517, 0.4457], ["C", "2i", 0.258, 0.7313, 0.6234], ["C", "2i", 0.2641, 0.1215, 0.5507], ["C", "2i", 0.2722, 0.7287, 0.1935], ["C", "2i", 0.2735, 0.9919, 0.4371], ["C", "2i", 0.313, 0.9991, 0.3151], ["C", "2i", 0.3167, 0.8715, 0.1982], ["C", "2i", 0.3962, 0.8009, 0.805], ["C", "2i", 0.4106, 0.6733, 0.8464], ["C", "2i", 0.4723, 0.5604, 0.7454], ["H", "2i", 0.0618, 0.1004, 0.976], ["H", "2i", 0.1328, 0.3428, 0.9681], ["H", "2i", 0.1365, 0.6454, 0.5935], ["H", "2i", 0.2142, 0.3475, 0.7579], ["H", "2i", 0.2604, 0.6243, 0.0923], ["H", "2i", 0.2906, 0.2283, 0.5465], ["H", "2i", 0.3091, 0.665, 0.5477], ["H", "2i", 0.2813, 0.6088, 0.8258], ["H", "2i", 0.3378, 0.1089, 0.3163], ["H", "2i", 0.3469, 0.8772, 0.1051], ["H", "2i", 0.3661, 0.8853, 0.8899], ["H", "2i", 0.373, 0.4885, 0.6138], ["H", "2i", 0.406, 0.3752, 0.2453], ["H", "2i", 0.4744, 0.1336, 0.1732], ["H", "2i", 0.4992, 0.5189, 0.2103], ["H", "2i", 0.4966, 0.2714, 0.0214]], "relaxed_in": "r²SCAN+rVV10", "starting_structure": "a measured one from the Crystallography Open Database"}, "values": {"mean_charges_e": {"C": -0.02, "H": 0.03}, "charges_of_unlike_sites_e": {"C1": -0.09, "C2": -0.17, "C3": -0.07, "C4": -0.02, "C5": 0.1, "C6": -0.01, "C7": -0.18, "C8": -0.01, "C9": -0.04, "C10": -0.01, "C11": 0.01, "C12": 0.1, "C13": -0.01, "C14": 0.02, "C15": -0.02, "C16": -0.02, "C17": 0.0, "C18": -0.03, "C19": -0.01, "C20": 0.03, "C21": 0.03, "C22": -0.02, "H1": 0.07, "H2": 0.06, "H3": 0.03, "H4": 0.06, "H5": 0.06, "H6": 0.06, "H7": 0.02, "H8": -0.01, "H9": 0.05, "H10": 0.06, "H11": 0.0, "H12": -0.01, "H13": 0.01, "H14": -0.02, "H15": 0.0, "H16": 0.0}, "mean_basin_volumes_Å3": {"C": 10.4, "H": 6.8}}, "ground_state": {"method": "r²SCAN+rVV10", "program": "our DFT code", "energy_above_hull_meV_per_atom": 236, "magnetic_order": "none"}, "notes_on_the_results": {"notes": ["The basins leave out 4% of the cell, where the density is under 0.001 electrons per bohr³.", "The remaining notes are on the crystal's structure and ground state.", "Its volume ends 6% smaller than in the measured structure from which it began. The calculation leaves out thermal and zero-point expansion.", "In our tests on crystals of molecules, so narrow a gap in r²SCAN+rVV10 was typically 25 to 40% narrower than HSE06's, which may itself be too narrow."]}, "run_times": {"this_property": ["Our DFT code, r²SCAN+rVV10 single point with Bader charges (76 atoms, 64 k-points): 37 s on 16 vCPUs (AMD EPYC)."]}}